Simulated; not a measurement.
{"formula": "SrTiPd6", "space_group": "P4/mmm", "property": "optical response and colour of a metal", "method": {"name": "r²SCAN", "program": "dft", "known_error": "In our tests on 21 metals, its reflectance near 633 nm missed the measured one by 4 percentage points in the median, but by 19 to 28 in copper, TiN and AuAl₂, and in an earlier test by 38 in VN."}, "notes": ["The spectrum is that of independent particles, without local fields or spin–orbit coupling. The free electrons' damping isn't calculated, but taken as 0.1 eV. The transitions between bands are smeared by 0.1 eV, and their lifetimes, which would smooth peaks and dips, are left out.", "A reflectance is a flat surface's at normal incidence, and the colour is that of its mirror reflection in daylight. They and ε are means over polarisations. The film is free-standing and has that mean ε, and the sunlight is AM1.5G. The sphere is far smaller than the wavelength, and a value for a range is a mean over photon energy.", "The lowest plasmon is taken as the first energy at which ε₁ rises through zero with an ε₂ under 2, or under 5 if that zero is sharp. The strongest peak of energy loss can lie far higher. Over 8 eV ε₁ often grazes zero, so the plasmon can be many eV wide, and another zero could have counted. Its energy hasn't been tested against measurement."], "structure": {"cell": {"a": 4.06, "c": 8.083}, "sites": [["Sr", "1a", 0, 0, 0], ["Ti", "1b", 0, 0, 0.5], ["Pd", "1c", 0.5, 0.5, 0], ["Pd", "1d", 0.5, 0.5, 0.5], ["Pd", "4i", 0, 0.5, 0.279]], "relaxed_in": "r²SCAN", "starting_structure": "a guess, made by putting other elements into a structure that a learned potential had relaxed, and scaling its cell"}, "values": {"unscreened_plasma_energy_of_free_electrons_eV": 3.19, "least_unscreened_plasma_energy_over_polarisations_eV": 2.99, "polarisation_of_plasmon_and_onset": "along c", "lowest_plasmon_eV": 8.64, "interband_onset_eV": null, "reflectance_percent": {"450 nm": 53, "550 nm": 54, "633 nm": 63, "650 nm": 64}, "permittivity_at_633_nm": {"ε1": -5.6, "ε2": 31}, "interband_ε2": {"0.5 eV": 41, "0.75 eV": 17, "1 eV": 13, "1.25 eV": 25, "1.5 eV": 37, "2 eV": 28, "3 eV": 18, "5 eV": 7.4}, "plasmonic_quality_−ε1/ε2_at_633_nm": 0.18, "colour_CIELAB": {"L*": 80, "a*": 4, "b*": 4, "C*": 5}, "sunlight_absorbed_by_an_opaque_piece_percent": 43, "daylight_through_a_10_nm_film_percent": 20, "width_of_hyperbolic_range_eV": 0.0, "absorption_of_a_small_sphere_in_water_um2_per_um3": {"400 to 700 nm": 13, "700 to 1350 nm": 2.7}, "mean_interband_ε2_from_800_to_2500_nm": 24}, "ground_state": {"method": "r²SCAN", "program": "dft", "energy_above_hull_meV_per_atom": 78, "magnetic_order": "none"}, "notes_on_the_results": {"notes": ["The free electrons' plasma energy is 3.19 eV (3.0 across c and 3.6 along c). The plasmon is given for light polarised along c, where the crystal conducts best. That polarisation's ε₁ first rises through zero at 0.62 eV, but with an ε₂ of 19 that is too damped to count as a plasmon. The lowest zero that is sharp, or has little loss, is the plasmon at 8.64 eV.", "Up to 8 eV, the mean ε₂ of the transitions between bands has local peaks of 43 at 0.4 eV and 42 at 1.7 eV. For light polarised along c, the ε₂ of the transitions between bands is already over 1 at 0.3 eV, the lowest energy that is looked at, so no onset is given. A clear window, in which it stays under 1 just above the plasmon, is looked for only where the plasmon lies under 5 eV.", "At 633 nm, depending on the polarisation, it reflects 65% across c and 60% along c, a contrast of 5 points.", "The absorption of a small sphere of it in water has no strong, clear peak between 0.5 and 5 eV, but rises to 72 μm² per μm³ by 5 eV. The sphere's plasmon needs ε₁ near −3.5 and a small ε₂.", "From 2.13 eV to 3.15 eV, ε₁ is negative for one polarisation and positive for another, and that is the widest of several such stretches. But to count as hyperbolic it has to be larger in size than ε₂ in both, and no such range is 0.05 eV wide. Within that stretch it comes nearest at 3.03 eV, where ε is −3.7 + 17i across c and 4.6 + 20i along c."]}, "run_times": {"this_property": ["r²SCAN single point with independent-particle optics (8 atoms, 432 k-points, 147 bands, k·p interpolation between the k-points): 1.7 min on 4 vCPUs (AMD EPYC)."]}}